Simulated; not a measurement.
{"formula": "TaRh4Zn3", "space_group": "P4/mmm", "property": "optical response and colour of a metal", "method": {"name": "r²SCAN", "program": "dft", "known_error": "In our tests on 21 metals, its reflectance near 633 nm missed the measured one by 4 percentage points in the median, but by 19 to 28 in copper, TiN and AuAl₂, and in an earlier test by 38 in VN."}, "notes": ["The spectrum is that of independent particles, without local fields or spin–orbit coupling. The free electrons' damping isn't calculated, but taken as 0.1 eV. The transitions between bands are smeared by 0.1 eV, and their lifetimes, which would smooth peaks and dips, are left out.", "A reflectance is a flat surface's at normal incidence, and the colour is that of its mirror reflection in daylight. They and ε are means over polarisations. The film is free-standing and has that mean ε, and the sunlight is AM1.5G. The sphere is far smaller than the wavelength, and a value for a range is a mean over photon energy. The dip is the lowest clear local minimum from 390 to 750 nm, and its place is only rough.", "The lowest plasmon is taken as the first energy at which ε₁ rises through zero with an ε₂ under 2, or under 5 if that zero is sharp. The strongest peak of energy loss can lie far higher. Over 8 eV ε₁ often grazes zero, so the plasmon can be many eV wide, and another zero could have counted. Its energy hasn't been tested against measurement."], "values": {"unscreened_plasma_energy_of_free_electrons_eV": 3.68, "least_unscreened_plasma_energy_over_polarisations_eV": 3.49, "polarisation_of_plasmon_and_onset": "along c", "lowest_plasmon_eV": 15.09, "interband_onset_eV": null, "reflectance_percent": {"450 nm": 53, "550 nm": 54, "633 nm": 51, "650 nm": 51}, "permittivity_at_633_nm": {"ε1": 11, "ε2": 23}, "dip_in_reflectance": {"wavelength_nm": 740, "reflectance_percent": 50}, "interband_ε2": {"0.5 eV": 29, "0.75 eV": 33, "1 eV": 25, "1.25 eV": 24, "1.5 eV": 22, "2 eV": 23, "3 eV": 20, "5 eV": 8.7}, "colour_CIELAB": {"L*": 78, "a*": -3, "b*": 0, "C*": 3}, "sunlight_absorbed_by_an_opaque_piece_percent": 46, "daylight_through_a_10_nm_film_percent": 17, "width_of_hyperbolic_range_eV": 0.0, "absorption_of_a_small_sphere_in_water_um2_per_um3": {"400 to 700 nm": 9.9, "700 to 1350 nm": 4.5}, "mean_interband_ε2_from_800_to_2500_nm": 27}, "structure": {"cell": {"a": 4.27, "c": 6.087}, "sites": [["Ta", "1a", 0, 0, 0], ["Rh", "4i", 0, 0.5, 0.2531], ["Zn", "1b", 0, 0, 0.5], ["Zn", "1c", 0.5, 0.5, 0], ["Zn", "1d", 0.5, 0.5, 0.5]], "relaxed_in": "r²SCAN", "starting_structure": "a calculated one from the Alexandria database"}, "ground_state": {"method": "r²SCAN", "program": "dft", "energy_above_hull_meV_per_atom": 0, "magnetic_order": "none"}, "notes_on_the_results": {"notes": ["The free electrons' plasma energy is 3.68 eV (3.5 across c and 4.0 along c). The plasmon is given for light polarised along c, where the crystal conducts best. That polarisation's ε₁ first rises through zero at 1.08 eV, but with an ε₂ of 20 that is too damped to count as a plasmon. The lowest zero that is sharp, or has little loss, is the plasmon at 15.09 eV.", "Up to 8 eV, the mean ε₂ of the transitions between bands has local peaks of 34 at 0.7 eV and 27 at 2.3 eV. For light polarised along c, the ε₂ of the transitions between bands is already over 1 at 0.3 eV, the lowest energy that is looked at, so no onset is given. A clear window, in which it stays under 1 just above the plasmon, is looked for only where the plasmon lies under 5 eV.", "The absorption of a small sphere of it in water has no strong, clear peak between 0.5 and 5 eV, but rises to 59 μm² per μm³ by 5 eV. The sphere's plasmon needs ε₁ near −3.5 and a small ε₂.", "From 0.58 eV to 1.08 eV, ε₁ is negative for one polarisation and positive for another, and that is the widest of several such stretches. But to count as hyperbolic it has to be larger in size than ε₂ in both, and no such range is 0.05 eV wide. Within that stretch it comes nearest at 0.92 eV, where ε is 12 + 27i across c and −7.0 + 31i along c."]}, "run_times": {"this_property": ["r²SCAN single point with independent-particle optics (8 atoms, 490 k-points, 60 empty bands): 24 min on 4 vCPUs (AMD EPYC)."]}}